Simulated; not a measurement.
{"material": "amorphous Hf₀.₆Si₀.₄O₂ on GaN", "family": "amorphous insulators on GaN and silicon carbide", "design": {"channel": "GaN", "host": "Hf", "guest": "Si", "share": 0.4, "nitrogen": 0}, "what": "one periodic stack of amorphous Hf₀.₆Si₀.₄O₂ and GaN(0001), with two interfaces", "formula": "Ga120Hf22H18N120O83Si15", "method": "Quenched from the melt with the learned potential PET-MAD, and partly relaxed in r²SCAN with the channel's inner planes held. The barriers use this stack's line-up, HSE06 edges for the channel, and dielectric-dependent PBE0 edges for the vibrating glass. The channel is two mirrored halves, whose backs are capped with hydrogen and face each other across a gap.", "check_against_measurements": {"summary": "Barriers for holes were compared with 18 photoemission values from three groups, mostly of simple oxides on GaN. A change of insulator within one group's values was 0.63 eV off, against 1.03 eV for predicting no change, but among the metal oxides alone it was hardly better than predicting no change. Barriers for electrons failed the same check (1.6 eV off, no better than no change), and oxynitrides, the interface's own dipole and the other properties are unchecked.", "properties": {"barrier for holes": {"bar": "missed, with an error in a change of 0.63 eV, where 0.5 was allowed and predicting no change gives 1.03", "least_change_taken_as_resolved": "0.65 eV"}}, "failed": {"barrier for electrons": "an error in a change of 1.63 eV, against a bar of 0.50 and 1.60 for predicting no change"}}, "known_limit": "Against 12 measured cases on GaN and SiC, ten of this method's conduction edges were within about 0.8 eV, as often high as low. MgO's was about 3 eV too low, and that of an oxide of Al and Ti 1.5 eV too high. So a change in the barrier for electrons between insulators was no better than predicting none.", "caveats": ["By our own rule, a cell is partly crystallised if its cations' strongest Bragg peak is over half a perfect crystal's. Glassy ones have 0.15 to 0.4 of it, and some lie between.", "The hybrid's gaps of these glasses can miss those of real films by about 2 eV either way. Silica's is 9.9 eV against a measured 8.9 (Afanas'ev and Stesmans, 2000), and MgO's barriers on GaN are 2.3 eV for holes and 0.1 for electrons, against a measured 1.2 and 2.8 (Supardan and colleagues, 2019)."], "against_photoemission": "This very pair wasn't compared. In the check's HfO₂ on GaN, the barrier for holes is 0.31 eV above the median of 2 series of measurements (whose values span 1.3 eV). This design may miss by another amount.", "quench_ps": 13.8, "partly_crystallised": false, "strongest_bragg_peak_of_the_cations": 0.223, "barriers_ev": {"electrons": 2.936, "holes": 1.287}, "r2scan_gap_at_one_k_point_ev": 2.073, "largest_force_left_ev_angstrom": 0.072, "structure_from_learned_potential": {"lattice_angstrom": [[9.567, 5.524, 0.0], [-9.567, 5.524, 0.0], [0.0, 0.0, 47.563]], "sites_fractional": [["Ga", 0.0144, 0.5059, 0.5883], ["Ga", 0.1648, 0.8357, 0.5904], ["Ga", 0.0024, 0.9992, 0.5899], ["Ga", 0.1635, 0.3286, 0.5895], ["Ga", 0.3153, 0.6515, 0.5895], ["Ga", 0.3334, 0.1639, 0.5911], ["Ga", 0.4933, 0.4952, 0.5903], ["Ga", 0.6638, 0.8281, 0.584], ["Ga", 0.4945, 0.9957, 0.5907], ["Ga", 0.6704, 0.3262, 0.5925], ["Ga", 0.8356, 0.6638, 0.5897], ["Ga", 0.8284, 0.1593, 0.5893], ["N", 0.1674, 0.6755, 0.5739], ["N", 0.3312, 0.9991, 0.5757], ["N", 0.1684, 0.1669, 0.5762], ["N", 0.3269, 0.4949, 0.5752], ["N", 0.492, 0.8225, 0.5784], ["N", 0.5054, 0.3325, 0.5785], ["N", 0.6648, 0.661, 0.5769], ["N", 0.8315, 0.9951, 0.5761], ["N", 0.6624, 0.1606, 0.5764], ["N", 0.837, 0.4943, 0.578], ["N", 0.9975, 0.8316, 0.5757], ["N", 0.9956, 0.3288, 0.5766], ["Ga", 0.1668, 0.6687, 0.5341], ["Ga", 0.3323, 0.9998, 0.5355], ["Ga", 0.1677, 0.167, 0.5354], ["Ga", 0.3323, 0.4993, 0.5349], ["Ga", 0.4972, 0.8323, 0.5353], ["Ga", 0.5007, 0.3323, 0.5364], ["Ga", 0.6666, 0.6644, 0.5349], ["Ga", 0.835, 0.0008, 0.5346], ["Ga", 0.6657, 0.1664, 0.5356], ["Ga", 0.8335, 0.4985, 0.5359], ["Ga", 0.0006, 0.8334, 0.5353], ["Ga", 0.9997, 0.3329, 0.5353], ["N", 0.0, 0.5, 0.5218], ["N", 0.1667, 0.8333, 0.5218], ["N", 0.0, 0.0, 0.5218], ["N", 0.1667, 0.3333, 0.5218], ["N", 0.3333, 0.6667, 0.5218], ["N", 0.3333, 0.1667, 0.5218], ["N", 0.5, 0.5, 0.5218], ["N", 0.6667, 0.8333, 0.5218], ["N", 0.5, 0.0, 0.5218], ["N", 0.6667, 0.3333, 0.5218], ["N", 0.8333, 0.6667, 0.5218], ["N", 0.8333, 0.1667, 0.5218], ["Ga", 0.0, 0.5, 0.4807], ["Ga", 0.1667, 0.8333, 0.4807], ["Ga", 0.0, 0.0, 0.4807], ["Ga", 0.1667, 0.3333, 0.4807], ["Ga", 0.3333, 0.6667, 0.4807], ["Ga", 0.3333, 0.1667, 0.4807], ["Ga", 0.5, 0.5, 0.4807], ["Ga", 0.6667, 0.8333, 0.4807], ["Ga", 0.5, 0.0, 0.4807], ["Ga", 0.6667, 0.3333, 0.4807], ["Ga", 0.8333, 0.6667, 0.4807], ["Ga", 0.8333, 0.1667, 0.4807], ["N", 0.1667, 0.6667, 0.4672], ["N", 0.3333, 1.0, 0.4672], ["N", 0.1667, 0.1667, 0.4672], ["N", 0.3333, 0.5, 0.4672], ["N", 0.5, 0.8333, 0.4672], ["N", 0.5, 0.3333, 0.4672], ["N", 0.6667, 0.6667, 0.4672], ["N", 0.8333, 1.0, 0.4672], ["N", 0.6667, 0.1667, 0.4672], ["N", 0.8333, 0.5, 0.4672], ["N", 0.0, 0.8333, 0.4672], ["N", 1.0, 0.3333, 0.4672], ["Ga", 0.1667, 0.6667, 0.4261], ["Ga", 0.3333, 1.0, 0.4261], ["Ga", 0.1667, 0.1667, 0.4261], ["Ga", 0.3333, 0.5, 0.4261], ["Ga", 0.5, 0.8333, 0.4261], ["Ga", 0.5, 0.3333, 0.4261], ["Ga", 0.6667, 0.6667, 0.4261], ["Ga", 0.8333, 1.0, 0.4261], ["Ga", 0.6667, 0.1667, 0.4261], ["Ga", 0.8333, 0.5, 0.4261], ["Ga", 0.0, 0.8333, 0.4261], ["Ga", 1.0, 0.3333, 0.4261], ["N", 0.0, 0.5, 0.4126], ["N", 0.1667, 0.8333, 0.4126], ["N", 0.0, 0.0, 0.4126], ["N", 0.1667, 0.3333, 0.4126], ["N", 0.3333, 0.6667, 0.4126], ["N", 0.3333, 0.1667, 0.4126], ["N", 0.5, 0.5, 0.4126], ["N", 0.6667, 0.8333, 0.4126], ["N", 0.5, 0.0, 0.4126], ["N", 0.6667, 0.3333, 0.4126], ["N", 0.8333, 0.6667, 0.4126], ["N", 0.8333, 0.1667, 0.4126], ["Ga", 0.0, 0.5, 0.3715], ["Ga", 0.1667, 0.8333, 0.3715], ["Ga", 0.0, 0.0, 0.3715], ["Ga", 0.1667, 0.3333, 0.3715], ["Ga", 0.3333, 0.6667, 0.3715], ["Ga", 0.3333, 0.1667, 0.3715], ["Ga", 0.5, 0.5, 0.3715], ["Ga", 0.6667, 0.8333, 0.3715], ["Ga", 0.5, 0.0, 0.3715], ["Ga", 0.6667, 0.3333, 0.3715], ["Ga", 0.8333, 0.6667, 0.3715], ["Ga", 0.8333, 0.1667, 0.3715], ["N", 0.1667, 0.6667, 0.358], ["N", 0.3333, 1.0, 0.358], ["N", 0.1667, 0.1667, 0.358], ["N", 0.3333, 0.5, 0.358], ["N", 0.5, 0.8333, 0.358], ["N", 0.5, 0.3333, 0.358], ["N", 0.6667, 0.6667, 0.358], ["N", 0.8333, 1.0, 0.358], ["N", 0.6667, 0.1667, 0.358], ["N", 0.8333, 0.5, 0.358], ["N", 0.0, 0.8333, 0.358], ["N", 1.0, 0.3333, 0.358], ["H", 0.3333, 1.0, 0.3366], ["H", 0.1667, 0.1667, 0.3366], ["H", 0.3333, 0.5, 0.3366], ["H", 0.5, 0.8333, 0.3366], ["H", 0.6667, 0.6667, 0.3366], ["H", 0.6667, 0.1667, 0.3366], ["H", 0.8333, 0.5, 0.3366], ["H", 0.0, 0.8333, 0.3366], ["H", 1.0, 0.3333, 0.3366], ["Ga", 0.9989, 0.499, 0.0018], ["Ga", 0.166, 0.8338, 0.9996], ["Ga", 0.0018, 0.9994, 0.9994], ["Ga", 0.1688, 0.3325, 0.0024], ["Ga", 0.3298, 0.6611, 0.0014], ["Ga", 0.3343, 0.1657, 0.9983], ["Ga", 0.5009, 0.5004, 0.9982], ["Ga", 0.6659, 0.8323, 0.0005], ["Ga", 0.4978, 0.9963, 0.0013], ["Ga", 0.6644, 0.3282, 0.9993], ["Ga", 0.8338, 0.6676, 0.0011], ["Ga", 0.8377, 0.1668, 0.0002], ["N", 0.164, 0.6661, 0.0136], ["N", 0.3338, 0.9992, 0.0136], ["N", 0.1687, 0.1646, 0.0133], ["N", 0.3362, 0.4984, 0.0142], ["N", 0.4973, 0.8313, 0.0144], ["N", 0.5011, 0.3329, 0.0123], ["N", 0.6667, 0.6657, 0.0133], ["N", 0.8348, 0.0005, 0.013], ["N", 0.6676, 0.1634, 0.0126], ["N", 0.8297, 0.4966, 0.0132], ["N", 0.0, 0.8323, 0.0141], ["N", 0.9989, 0.3324, 0.0149], ["Ga", 0.1666, 0.6673, 0.0546], ["Ga", 0.3332, 0.0001, 0.0544], ["Ga", 0.1672, 0.1657, 0.0543], ["Ga", 0.3345, 0.5001, 0.0548], ["Ga", 0.4998, 0.8333, 0.0549], ["Ga", 0.4998, 0.3334, 0.0537], ["Ga", 0.6663, 0.6662, 0.0543], ["Ga", 0.8339, 0.0001, 0.0543], ["Ga", 0.6671, 0.1664, 0.0544], ["Ga", 0.8325, 0.4994, 0.0545], ["Ga", 0.0003, 0.8334, 0.0546], ["Ga", 0.9997, 0.333, 0.0553], ["N", 0.0, 0.5, 0.0681], ["N", 0.1667, 0.8333, 0.0681], ["N", 0.0, 0.0, 0.0681], ["N", 0.1667, 0.3333, 0.0681], ["N", 0.3333, 0.6667, 0.0681], ["N", 0.3333, 0.1667, 0.0681], ["N", 0.5, 0.5, 0.0681], ["N", 0.6667, 0.8333, 0.0681], ["N", 0.5, 0.0, 0.0681], ["N", 0.6667, 0.3333, 0.0681], ["N", 0.8333, 0.6667, 0.0681], ["N", 0.8333, 0.1667, 0.0681], ["Ga", 0.0, 0.5, 0.1092], ["Ga", 0.1667, 0.8333, 0.1092], ["Ga", 0.0, 0.0, 0.1092], ["Ga", 0.1667, 0.3333, 0.1092], ["Ga", 0.3333, 0.6667, 0.1092], ["Ga", 0.3333, 0.1667, 0.1092], ["Ga", 0.5, 0.5, 0.1092], ["Ga", 0.6667, 0.8333, 0.1092], ["Ga", 0.5, 0.0, 0.1092], ["Ga", 0.6667, 0.3333, 0.1092], ["Ga", 0.8333, 0.6667, 0.1092], ["Ga", 0.8333, 0.1667, 0.1092], ["N", 0.1667, 0.6667, 0.1227], ["N", 0.3333, 1.0, 0.1227], ["N", 0.1667, 0.1667, 0.1227], ["N", 0.3333, 0.5, 0.1227], ["N", 0.5, 0.8333, 0.1227], ["N", 0.5, 0.3333, 0.1227], ["N", 0.6667, 0.6667, 0.1227], ["N", 0.8333, 1.0, 0.1227], ["N", 0.6667, 0.1667, 0.1227], ["N", 0.8333, 0.5, 0.1227], ["N", 0.0, 0.8333, 0.1227], ["N", 1.0, 0.3333, 0.1227], ["Ga", 0.1667, 0.6667, 0.1638], ["Ga", 0.3333, 1.0, 0.1638], ["Ga", 0.1667, 0.1667, 0.1638], ["Ga", 0.3333, 0.5, 0.1638], ["Ga", 0.5, 0.8333, 0.1638], ["Ga", 0.5, 0.3333, 0.1638], ["Ga", 0.6667, 0.6667, 0.1638], ["Ga", 0.8333, 1.0, 0.1638], ["Ga", 0.6667, 0.1667, 0.1638], ["Ga", 0.8333, 0.5, 0.1638], ["Ga", 0.0, 0.8333, 0.1638], ["Ga", 1.0, 0.3333, 0.1638], ["N", 0.0, 0.5, 0.1773], ["N", 0.1667, 0.8333, 0.1773], ["N", 0.0, 0.0, 0.1773], ["N", 0.1667, 0.3333, 0.1773], ["N", 0.3333, 0.6667, 0.1773], ["N", 0.3333, 0.1667, 0.1773], ["N", 0.5, 0.5, 0.1773], ["N", 0.6667, 0.8333, 0.1773], ["N", 0.5, 0.0, 0.1773], ["N", 0.6667, 0.3333, 0.1773], ["N", 0.8333, 0.6667, 0.1773], ["N", 0.8333, 0.1667, 0.1773], ["Ga", 0.0, 0.5, 0.2184], ["Ga", 0.1667, 0.8333, 0.2184], ["Ga", 0.0, 0.0, 0.2184], ["Ga", 0.1667, 0.3333, 0.2184], ["Ga", 0.3333, 0.6667, 0.2184], ["Ga", 0.3333, 0.1667, 0.2184], ["Ga", 0.5, 0.5, 0.2184], ["Ga", 0.6667, 0.8333, 0.2184], ["Ga", 0.5, 0.0, 0.2184], ["Ga", 0.6667, 0.3333, 0.2184], ["Ga", 0.8333, 0.6667, 0.2184], ["Ga", 0.8333, 0.1667, 0.2184], ["N", 0.1667, 0.6667, 0.2319], ["N", 0.3333, 1.0, 0.2319], ["N", 0.1667, 0.1667, 0.2319], ["N", 0.3333, 0.5, 0.2319], ["N", 0.5, 0.8333, 0.2319], ["N", 0.5, 0.3333, 0.2319], ["N", 0.6667, 0.6667, 0.2319], ["N", 0.8333, 1.0, 0.2319], ["N", 0.6667, 0.1667, 0.2319], ["N", 0.8333, 0.5, 0.2319], ["N", 0.0, 0.8333, 0.2319], ["N", 1.0, 0.3333, 0.2319], ["H", 0.3333, 1.0, 0.2533], ["H", 0.1667, 0.1667, 0.2533], ["H", 0.3333, 0.5, 0.2533], ["H", 0.5, 0.8333, 0.2533], ["H", 0.6667, 0.6667, 0.2533], ["H", 0.6667, 0.1667, 0.2533], ["H", 0.8333, 0.5, 0.2533], ["H", 0.0, 0.8333, 0.2533], ["H", 1.0, 0.3333, 0.2533], ["Hf", 0.5316, 0.0615, 0.7615], ["Si", 0.9677, 0.38, 0.7561], ["O", 0.0574, 0.3803, 0.9188], ["O", 0.3805, 0.1008, 0.7726], ["O", 0.5939, 0.9072, 0.692], ["O", 0.9072, 0.0462, 0.8362], ["O", 0.9825, 0.6486, 0.9161], ["O", 0.449, 0.6025, 0.6748], ["O", 0.1445, 0.3379, 0.9649], ["O", 0.1601, 0.9963, 0.8207], ["O", 0.3478, 0.1515, 0.9605], ["Hf", 0.5153, 0.5067, 0.92], ["O", 0.9138, 0.2333, 0.7719], ["Si", 0.4037, 0.4752, 0.8067], ["O", 0.7395, 0.3913, 0.6948], ["O", 0.3255, 0.5207, 0.8309], ["Si", 0.0002, 0.1982, 0.8504], ["O", 0.7034, 0.3147, 0.6328], ["O", 0.945, 0.6693, 0.6777], ["O", 0.3623, 0.3292, 0.9065], ["O", 0.4482, 0.9025, 0.7377], ["O", 0.8507, 0.6616, 0.9618], ["Hf", 0.6851, 0.5335, 0.8417], ["O", 0.3221, 0.718, 0.6995], ["O", 0.6839, 0.5021, 0.9123], ["Si", 0.2485, 0.9701, 0.845], ["O", 0.1524, 0.2341, 0.8611], ["Hf", 0.32, 0.0016, 0.9359], ["O", 0.666, 0.8576, 0.8686], ["O", 0.5398, 0.7118, 0.9098], ["O", 0.1487, 0.8178, 0.8583], ["Si", 0.4461, 0.88, 0.7035], ["Si", 0.7012, 0.8629, 0.902], ["O", 0.1655, 0.5572, 0.619], ["O", 0.8488, 0.6597, 0.6274], ["Si", 0.9308, 0.5734, 0.7969], ["O", 0.9202, 0.3458, 0.7232], ["O", 0.3261, 0.6627, 0.9633], ["Hf", 0.1387, 0.5215, 0.8386], ["Si", 0.0182, 0.3465, 0.9518], ["O", 0.1758, 0.4808, 0.6744], ["O", 0.5006, 0.9966, 0.9595], ["O", 0.7972, 0.1288, 0.6273], ["O", 0.2774, 0.6543, 0.871], ["O", 0.9844, 0.4703, 0.9623], ["O", 0.8294, 0.8455, 0.9112], ["Hf", 0.5297, 0.137, 0.865], ["O", 0.1359, 0.4612, 0.7586], ["O", 0.5056, 0.5045, 0.96], ["O", 0.4441, 0.5056, 0.6255], ["O", 0.0153, 0.4949, 0.874], ["Si", 0.3161, 0.5732, 0.6934], ["O", 0.3213, 0.15, 0.6293], ["Hf", 0.3226, 0.9902, 0.6507], ["O", 0.7631, 0.1858, 0.6795], ["Si", 0.7675, 0.2788, 0.7087], ["Si", 0.2618, 0.4306, 0.7521], ["O", 0.4668, 0.9837, 0.6277], ["O", 0.3807, 0.5184, 0.7759], ["O", 0.5681, 0.5489, 0.8131], ["Si", 0.4579, 0.4777, 0.6587], ["O", 0.9181, 0.2147, 0.8775], ["O", 0.8273, 0.7309, 0.8447], ["O", 0.6105, 0.5015, 0.6639], ["Hf", 0.8015, 0.9917, 0.6893], ["O", 0.1668, 0.854, 0.9612], ["O", 0.94, 0.722, 0.7909], ["O", 0.3363, 0.8316, 0.9155], ["O", 0.0258, 0.0249, 0.7802], ["O", 0.6387, 0.8328, 0.9633], ["O", 0.824, 0.9857, 0.73], ["O", 0.6546, 0.1848, 0.7323], ["O", 0.1294, 0.3134, 0.6288], ["O", 0.6749, 0.113, 0.8482], ["O", 0.3107, 0.1011, 0.8679], ["O", 0.7696, 0.8753, 0.7979], ["Hf", 0.7855, 0.5097, 0.6611], ["O", 0.6587, 0.0281, 0.787], ["Hf", 0.979, 0.8388, 0.936], ["O", 0.1573, 0.8362, 0.6292], ["O", 0.3148, 0.4884, 0.7211], ["Hf", 0.1582, 0.7307, 0.8935], ["Hf", 0.4654, 0.6834, 0.8607], ["O", 0.5569, 0.324, 0.8563], ["Hf", 0.9779, 0.8303, 0.6548], ["O", 0.0163, 0.0059, 0.6274], ["Hf", 0.853, 0.0352, 0.7687], ["Hf", 0.6834, 0.9627, 0.8268], ["Si", 0.7933, 0.244, 0.6467], ["Hf", 0.1513, 0.1648, 0.6567], ["O", 0.9102, 0.4778, 0.7692], ["O", 0.8249, 0.8501, 0.6709], ["O", 0.0796, 0.6066, 0.8112], ["Si", 0.9491, 0.3549, 0.8936], ["O", 0.9947, 0.1471, 0.6783], ["O", 0.1513, 0.919, 0.9105], ["O", 0.4001, 0.9924, 0.8366], ["O", 0.9448, 0.3938, 0.6464], ["O", 0.398, 0.9777, 0.6874], ["O", 0.3353, 0.3061, 0.8127], ["Hf", 0.3511, 0.3022, 0.8664], ["Hf", 0.4756, 0.8031, 0.9422], ["O", 0.5086, 0.5267, 0.8691], ["O", 0.0269, 0.3246, 0.8292], ["Hf", 0.6726, 0.1498, 0.9351], ["O", 0.2283, 0.2715, 0.7563], ["O", 0.6832, 0.3135, 0.9597], ["Si", 0.1106, 0.4377, 0.6439], ["O", 0.8059, 0.3256, 0.9101], ["O", 0.9932, 0.9777, 0.9616], ["O", 0.1533, 0.9946, 0.6723], ["O", 0.3305, 0.3298, 0.6693], ["O", 0.5152, 0.1187, 0.9085], ["Hf", 0.2375, 0.1443, 0.7846], ["O", 0.863, 0.2007, 0.9588], ["Hf", 0.8211, 0.4978, 0.9376], ["O", 0.8025, 0.4842, 0.8187], ["O", 0.5027, 0.7918, 0.8269], ["O", 0.6745, 0.9822, 0.9164], ["Hf", 0.9343, 0.8678, 0.8142]]}, "structure_after_r2scan": {"lattice_angstrom": [[9.567, 5.524, 0.0], [-9.567, 5.524, 0.0], [0.0, 0.0, 47.563]], "sites_fractional": [["Ga", 0.0154, 0.5084, 0.5885], ["Ga", 0.1662, 0.8379, 0.5907], ["Ga", 0.0037, 0.0018, 0.5901], ["Ga", 0.1643, 0.331, 0.5896], ["Ga", 0.3168, 0.6539, 0.5897], ["Ga", 0.3345, 0.1666, 0.5912], ["Ga", 0.4939, 0.498, 0.5902], ["Ga", 0.6642, 0.8298, 0.5844], ["Ga", 0.4955, 0.9983, 0.5909], ["Ga", 0.6719, 0.3292, 0.5925], ["Ga", 0.8373, 0.667, 0.5898], ["Ga", 0.8293, 0.1618, 0.5896], ["N", 0.1685, 0.6774, 0.574], ["N", 0.3322, 0.0015, 0.5759], ["N", 0.1694, 0.1695, 0.5762], ["N", 0.3271, 0.4967, 0.5752], ["N", 0.4928, 0.8251, 0.5783], ["N", 0.5066, 0.3354, 0.5786], ["N", 0.6661, 0.6632, 0.5768], ["N", 0.8323, 0.9974, 0.5764], ["N", 0.6638, 0.1632, 0.5765], ["N", 0.8382, 0.4972, 0.578], ["N", 0.9994, 0.8345, 0.5759], ["N", 0.9968, 0.3313, 0.5767], ["Ga", 0.1669, 0.6691, 0.5342], ["Ga", 0.3323, 1.0, 0.5357], ["Ga", 0.1679, 0.1674, 0.5356], ["Ga", 0.3321, 0.4994, 0.5349], ["Ga", 0.4971, 0.8324, 0.5355], ["Ga", 0.5009, 0.3327, 0.5365], ["Ga", 0.6668, 0.6648, 0.535], ["Ga", 0.835, 0.0011, 0.5348], ["Ga", 0.6658, 0.1666, 0.5357], ["Ga", 0.8337, 0.4989, 0.5361], ["Ga", 0.0009, 0.8338, 0.5355], ["Ga", 0.9999, 0.3332, 0.5354], ["N", 0.0, 0.5, 0.5218], ["N", 0.1667, 0.8333, 0.5218], ["N", 0.0, 0.0, 0.5218], ["N", 0.1667, 0.3333, 0.5218], ["N", 0.3333, 0.6667, 0.5218], ["N", 0.3333, 0.1667, 0.5218], ["N", 0.5, 0.5, 0.5218], ["N", 0.6667, 0.8333, 0.5218], ["N", 0.5, 0.0, 0.5218], ["N", 0.6667, 0.3333, 0.5218], ["N", 0.8333, 0.6667, 0.5218], ["N", 0.8333, 0.1667, 0.5218], ["Ga", 0.0, 0.5, 0.4807], ["Ga", 0.1667, 0.8333, 0.4807], ["Ga", 0.0, 0.0, 0.4807], ["Ga", 0.1667, 0.3333, 0.4807], ["Ga", 0.3333, 0.6667, 0.4807], ["Ga", 0.3333, 0.1667, 0.4807], ["Ga", 0.5, 0.5, 0.4807], ["Ga", 0.6667, 0.8333, 0.4807], ["Ga", 0.5, 0.0, 0.4807], ["Ga", 0.6667, 0.3333, 0.4807], ["Ga", 0.8333, 0.6667, 0.4807], ["Ga", 0.8333, 0.1667, 0.4807], ["N", 0.1667, 0.6667, 0.4672], ["N", 0.3333, 1.0, 0.4672], ["N", 0.1667, 0.1667, 0.4672], ["N", 0.3333, 0.5, 0.4672], ["N", 0.5, 0.8333, 0.4672], ["N", 0.5, 0.3333, 0.4672], ["N", 0.6667, 0.6667, 0.4672], ["N", 0.8333, 1.0, 0.4672], ["N", 0.6667, 0.1667, 0.4672], ["N", 0.8333, 0.5, 0.4672], ["N", 0.0, 0.8333, 0.4672], ["N", 1.0, 0.3333, 0.4672], ["Ga", 0.1667, 0.6667, 0.4261], ["Ga", 0.3333, 1.0, 0.4261], ["Ga", 0.1667, 0.1667, 0.4261], ["Ga", 0.3333, 0.5, 0.4261], ["Ga", 0.5, 0.8333, 0.4261], ["Ga", 0.5, 0.3333, 0.4261], ["Ga", 0.6667, 0.6667, 0.4261], ["Ga", 0.8333, 1.0, 0.4261], ["Ga", 0.6667, 0.1667, 0.4261], ["Ga", 0.8333, 0.5, 0.4261], ["Ga", 0.0, 0.8333, 0.4261], ["Ga", 1.0, 0.3333, 0.4261], ["N", 0.0, 0.5, 0.4126], ["N", 0.1667, 0.8333, 0.4126], ["N", 0.0, 0.0, 0.4126], ["N", 0.1667, 0.3333, 0.4126], ["N", 0.3333, 0.6667, 0.4126], ["N", 0.3333, 0.1667, 0.4126], ["N", 0.5, 0.5, 0.4126], ["N", 0.6667, 0.8333, 0.4126], ["N", 0.5, 0.0, 0.4126], ["N", 0.6667, 0.3333, 0.4126], ["N", 0.8333, 0.6667, 0.4126], ["N", 0.8333, 0.1667, 0.4126], ["Ga", 0.0, 0.5, 0.3715], ["Ga", 0.1667, 0.8333, 0.3715], ["Ga", 0.0, 0.0, 0.3715], ["Ga", 0.1667, 0.3333, 0.3715], ["Ga", 0.3333, 0.6667, 0.3715], ["Ga", 0.3333, 0.1667, 0.3715], ["Ga", 0.5, 0.5, 0.3715], ["Ga", 0.6667, 0.8333, 0.3715], ["Ga", 0.5, 0.0, 0.3715], ["Ga", 0.6667, 0.3333, 0.3715], ["Ga", 0.8333, 0.6667, 0.3715], ["Ga", 0.8333, 0.1667, 0.3715], ["N", 0.1667, 0.6667, 0.358], ["N", 0.3333, 1.0, 0.358], ["N", 0.1667, 0.1667, 0.358], ["N", 0.3333, 0.5, 0.358], ["N", 0.5, 0.8333, 0.358], ["N", 0.5, 0.3333, 0.358], ["N", 0.6667, 0.6667, 0.358], ["N", 0.8333, 1.0, 0.358], ["N", 0.6667, 0.1667, 0.358], ["N", 0.8333, 0.5, 0.358], ["N", 0.0, 0.8333, 0.358], ["N", 1.0, 0.3333, 0.358], ["H", 0.3333, 1.0, 0.3366], ["H", 0.1667, 0.1667, 0.3366], ["H", 0.3333, 0.5, 0.3366], ["H", 0.5, 0.8333, 0.3366], ["H", 0.6667, 0.6667, 0.3366], ["H", 0.6667, 0.1667, 0.3366], ["H", 0.8333, 0.5, 0.3366], ["H", 0.0, 0.8333, 0.3366], ["H", 1.0, 0.3333, 0.3366], ["Ga", 0.0002, 0.5007, 0.0017], ["Ga", 0.1676, 0.8362, 0.9993], ["Ga", 0.0026, 0.0007, 0.9994], ["Ga", 0.1698, 0.334, 0.0022], ["Ga", 0.3312, 0.6632, 0.0012], ["Ga", 0.3356, 0.1676, 0.9983], ["Ga", 0.5021, 0.5021, 0.9979], ["Ga", 0.6665, 0.834, 0.0004], ["Ga", 0.4992, 0.9985, 0.001], ["Ga", 0.6659, 0.3306, 0.9991], ["Ga", 0.8352, 0.6695, 0.001], ["Ga", 0.839, 0.1686, 1.0], ["N", 0.1653, 0.668, 0.0135], ["N", 0.3353, 0.0011, 0.0135], ["N", 0.1697, 0.1662, 0.0132], ["N", 0.3375, 0.5002, 0.014], ["N", 0.4981, 0.8333, 0.0144], ["N", 0.5026, 0.3349, 0.0123], ["N", 0.6679, 0.6674, 0.0132], ["N", 0.8358, 0.0022, 0.013], ["N", 0.6691, 0.1655, 0.0125], ["N", 0.8312, 0.4986, 0.0131], ["N", 0.0015, 0.834, 0.014], ["N", 1.0, 0.3339, 0.0148], ["Ga", 0.1667, 0.6676, 0.0545], ["Ga", 0.3333, 0.0002, 0.0543], ["Ga", 0.1673, 0.166, 0.0542], ["Ga", 0.3347, 0.5003, 0.0546], ["Ga", 0.4997, 0.8336, 0.0548], ["Ga", 0.5, 0.3337, 0.0536], ["Ga", 0.6663, 0.6663, 0.0542], ["Ga", 0.834, 0.0004, 0.0542], ["Ga", 0.6671, 0.1666, 0.0542], ["Ga", 0.8326, 0.4997, 0.0544], ["Ga", 0.0005, 0.8336, 0.0545], ["Ga", 0.9997, 0.3331, 0.0552], ["N", 0.0, 0.5, 0.0681], ["N", 0.1667, 0.8333, 0.0681], ["N", 0.0, 0.0, 0.0681], ["N", 0.1667, 0.3333, 0.0681], ["N", 0.3333, 0.6667, 0.0681], ["N", 0.3333, 0.1667, 0.0681], ["N", 0.5, 0.5, 0.0681], ["N", 0.6667, 0.8333, 0.0681], ["N", 0.5, 0.0, 0.0681], ["N", 0.6667, 0.3333, 0.0681], ["N", 0.8333, 0.6667, 0.0681], ["N", 0.8333, 0.1667, 0.0681], ["Ga", 0.0, 0.5, 0.1092], ["Ga", 0.1667, 0.8333, 0.1092], ["Ga", 0.0, 0.0, 0.1092], ["Ga", 0.1667, 0.3333, 0.1092], ["Ga", 0.3333, 0.6667, 0.1092], ["Ga", 0.3333, 0.1667, 0.1092], ["Ga", 0.5, 0.5, 0.1092], ["Ga", 0.6667, 0.8333, 0.1092], ["Ga", 0.5, 0.0, 0.1092], ["Ga", 0.6667, 0.3333, 0.1092], ["Ga", 0.8333, 0.6667, 0.1092], ["Ga", 0.8333, 0.1667, 0.1092], ["N", 0.1667, 0.6667, 0.1227], ["N", 0.3333, 1.0, 0.1227], ["N", 0.1667, 0.1667, 0.1227], ["N", 0.3333, 0.5, 0.1227], ["N", 0.5, 0.8333, 0.1227], ["N", 0.5, 0.3333, 0.1227], ["N", 0.6667, 0.6667, 0.1227], ["N", 0.8333, 1.0, 0.1227], ["N", 0.6667, 0.1667, 0.1227], ["N", 0.8333, 0.5, 0.1227], ["N", 0.0, 0.8333, 0.1227], ["N", 1.0, 0.3333, 0.1227], ["Ga", 0.1667, 0.6667, 0.1638], ["Ga", 0.3333, 1.0, 0.1638], ["Ga", 0.1667, 0.1667, 0.1638], ["Ga", 0.3333, 0.5, 0.1638], ["Ga", 0.5, 0.8333, 0.1638], ["Ga", 0.5, 0.3333, 0.1638], ["Ga", 0.6667, 0.6667, 0.1638], ["Ga", 0.8333, 1.0, 0.1638], ["Ga", 0.6667, 0.1667, 0.1638], ["Ga", 0.8333, 0.5, 0.1638], ["Ga", 0.0, 0.8333, 0.1638], ["Ga", 1.0, 0.3333, 0.1638], ["N", 0.0, 0.5, 0.1773], ["N", 0.1667, 0.8333, 0.1773], ["N", 0.0, 0.0, 0.1773], ["N", 0.1667, 0.3333, 0.1773], ["N", 0.3333, 0.6667, 0.1773], ["N", 0.3333, 0.1667, 0.1773], ["N", 0.5, 0.5, 0.1773], ["N", 0.6667, 0.8333, 0.1773], ["N", 0.5, 0.0, 0.1773], ["N", 0.6667, 0.3333, 0.1773], ["N", 0.8333, 0.6667, 0.1773], ["N", 0.8333, 0.1667, 0.1773], ["Ga", 0.0, 0.5, 0.2184], ["Ga", 0.1667, 0.8333, 0.2184], ["Ga", 0.0, 0.0, 0.2184], ["Ga", 0.1667, 0.3333, 0.2184], ["Ga", 0.3333, 0.6667, 0.2184], ["Ga", 0.3333, 0.1667, 0.2184], ["Ga", 0.5, 0.5, 0.2184], ["Ga", 0.6667, 0.8333, 0.2184], ["Ga", 0.5, 0.0, 0.2184], ["Ga", 0.6667, 0.3333, 0.2184], ["Ga", 0.8333, 0.6667, 0.2184], ["Ga", 0.8333, 0.1667, 0.2184], ["N", 0.1667, 0.6667, 0.2319], ["N", 0.3333, 1.0, 0.2319], ["N", 0.1667, 0.1667, 0.2319], ["N", 0.3333, 0.5, 0.2319], ["N", 0.5, 0.8333, 0.2319], ["N", 0.5, 0.3333, 0.2319], ["N", 0.6667, 0.6667, 0.2319], ["N", 0.8333, 1.0, 0.2319], ["N", 0.6667, 0.1667, 0.2319], ["N", 0.8333, 0.5, 0.2319], ["N", 0.0, 0.8333, 0.2319], ["N", 1.0, 0.3333, 0.2319], ["H", 0.3333, 1.0, 0.2533], ["H", 0.1667, 0.1667, 0.2533], ["H", 0.3333, 0.5, 0.2533], ["H", 0.5, 0.8333, 0.2533], ["H", 0.6667, 0.6667, 0.2533], ["H", 0.6667, 0.1667, 0.2533], ["H", 0.8333, 0.5, 0.2533], ["H", 0.0, 0.8333, 0.2533], ["H", 1.0, 0.3333, 0.2533], ["Hf", 0.5359, 0.0712, 0.762], ["Si", 0.9734, 0.3893, 0.7555], ["O", 0.0593, 0.3842, 0.9187], ["O", 0.3865, 0.1121, 0.7728], ["O", 0.5994, 0.9178, 0.6927], ["O", 0.9127, 0.0543, 0.836], ["O", 0.9863, 0.6535, 0.9162], ["O", 0.4558, 0.6151, 0.6743], ["O", 0.1459, 0.341, 0.9649], ["O", 0.1647, 0.0051, 0.8202], ["O", 0.3504, 0.1555, 0.9606], ["Hf", 0.5191, 0.5119, 0.9194], ["O", 0.9205, 0.2423, 0.7709], ["Si", 0.4084, 0.4841, 0.8063], ["O", 0.7389, 0.3971, 0.6944], ["O", 0.3307, 0.5294, 0.8307], ["Si", 0.0061, 0.2063, 0.8501], ["O", 0.7084, 0.3224, 0.6328], ["O", 0.9464, 0.6774, 0.6784], ["O", 0.3687, 0.3329, 0.9061], ["O", 0.4514, 0.9127, 0.738], ["O", 0.8539, 0.6654, 0.9618], ["Hf", 0.6905, 0.5422, 0.8416], ["O", 0.3276, 0.7296, 0.6993], ["O", 0.6878, 0.5076, 0.912], ["Si", 0.2535, 0.9779, 0.8442], ["O", 0.158, 0.2421, 0.8611], ["Hf", 0.3227, 0.0083, 0.9352], ["O", 0.6708, 0.865, 0.8684], ["O", 0.5433, 0.718, 0.9097], ["O", 0.1543, 0.8262, 0.858], ["Si", 0.4513, 0.8913, 0.7039], ["Si", 0.7039, 0.8685, 0.9018], ["O", 0.1674, 0.5627, 0.6193], ["O", 0.8556, 0.6679, 0.6275], ["Si", 0.935, 0.5812, 0.7966], ["O", 0.9242, 0.3572, 0.7226], ["O", 0.3291, 0.6676, 0.9631], ["Hf", 0.144, 0.5304, 0.8384], ["Si", 0.0194, 0.3491, 0.9516], ["O", 0.1827, 0.4915, 0.6744], ["O", 0.5037, 0.0019, 0.9595], ["O", 0.8024, 0.1368, 0.6277], ["O", 0.2831, 0.6634, 0.8709], ["O", 0.9862, 0.4731, 0.9623], ["O", 0.8305, 0.8487, 0.9114], ["Hf", 0.5342, 0.1444, 0.8642], ["O", 0.1416, 0.4712, 0.7574], ["O", 0.5105, 0.508, 0.9596], ["O", 0.4475, 0.5181, 0.6251], ["O", 0.0204, 0.501, 0.8739], ["Si", 0.3236, 0.5855, 0.6932], ["O", 0.326, 0.1585, 0.6294], ["Hf", 0.3274, 0.9985, 0.6509], ["O", 0.7667, 0.1937, 0.6798], ["Si", 0.7701, 0.2874, 0.7088], ["Si", 0.2688, 0.4417, 0.7516], ["O", 0.4721, 0.992, 0.6279], ["O", 0.3854, 0.5292, 0.7757], ["O", 0.5725, 0.5574, 0.8131], ["Si", 0.4623, 0.4892, 0.6582], ["O", 0.9227, 0.221, 0.8771], ["O", 0.8327, 0.7398, 0.8443], ["O", 0.6143, 0.5101, 0.6628], ["Hf", 0.8066, 0.0024, 0.6895], ["O", 0.1704, 0.8591, 0.961], ["O", 0.9453, 0.7304, 0.7906], ["O", 0.3375, 0.8365, 0.9156], ["O", 0.0298, 0.0358, 0.7799], ["O", 0.6389, 0.8367, 0.9635], ["O", 0.832, 0.9945, 0.7297], ["O", 0.6591, 0.1938, 0.7325], ["O", 0.1339, 0.3205, 0.629], ["O", 0.6797, 0.1205, 0.8481], ["O", 0.3152, 0.1077, 0.8674], ["O", 0.774, 0.8829, 0.7977], ["Hf", 0.7897, 0.5181, 0.6613], ["O", 0.6649, 0.0392, 0.787], ["Hf", 0.9814, 0.8429, 0.9358], ["O", 0.1622, 0.8429, 0.6295], ["O", 0.3255, 0.502, 0.7207], ["Hf", 0.1615, 0.7378, 0.8932], ["Hf", 0.4697, 0.6909, 0.8603], ["O", 0.5623, 0.3313, 0.8556], ["Hf", 0.9819, 0.8386, 0.6555], ["O", 0.0205, 0.0136, 0.6276], ["Hf", 0.8566, 0.0433, 0.7684], ["Hf", 0.6882, 0.9702, 0.8264], ["Si", 0.7974, 0.2516, 0.647], ["Hf", 0.1559, 0.1736, 0.6572], ["O", 0.9149, 0.4854, 0.7689], ["O", 0.8294, 0.8597, 0.6712], ["O", 0.0829, 0.6136, 0.8111], ["Si", 0.9526, 0.3604, 0.8932], ["O", 0.0007, 0.1594, 0.6784], ["O", 0.1535, 0.9246, 0.9102], ["O", 0.4049, 0.0005, 0.8355], ["O", 0.9491, 0.4005, 0.6471], ["O", 0.4045, 0.9893, 0.6875], ["O", 0.3389, 0.315, 0.8122], ["Hf", 0.3566, 0.309, 0.8659], ["Hf", 0.4773, 0.8081, 0.942], ["O", 0.5127, 0.5333, 0.8692], ["O", 0.0335, 0.3338, 0.8291], ["Hf", 0.6742, 0.1551, 0.9347], ["O", 0.2362, 0.283, 0.7557], ["O", 0.6861, 0.3185, 0.9596], ["Si", 0.115, 0.4447, 0.6443], ["O", 0.8095, 0.3308, 0.9098], ["O", 0.9952, 0.9802, 0.9617], ["O", 0.1588, 0.0032, 0.6724], ["O", 0.335, 0.3417, 0.6689], ["O", 0.518, 0.1244, 0.908], ["Hf", 0.2413, 0.154, 0.784], ["O", 0.8643, 0.2038, 0.9587], ["Hf", 0.8243, 0.5026, 0.9374], ["O", 0.8059, 0.4923, 0.8183], ["O", 0.5069, 0.8006, 0.8268], ["O", 0.6778, 0.9876, 0.9166], ["Hf", 0.9389, 0.8758, 0.8137]]}, "definitions": "The barrier for holes is the channel's valence edge less the insulator's, and that for electrons is the insulator's conduction edge less the channel's. By our own rule, the glass's valence edge passes over one filled level for every 20 anions, which in oxides usually puts it 0.2 to 0.7 eV under the highest, and with nitrogen can put it further. Its conduction edge passes over up to as many empty levels that are spread over fewer than ten atoms.", "run_times": ["r²SCAN and HSE06 on the channel's crystal (4 atoms): 11 s on 16 vCPUs (Intel Xeon).", "melt, quench and vibrations of the glass with PET-MAD, 6 runs (105 atoms): 1,187 to 1,259 s each on 4 vCPUs (Intel Xeon).", "r²SCAN relaxation of the glass in the DFT code, 6 runs (105 atoms): 178 to 429 s each on 16 vCPUs (AMD EPYC, Intel Xeon).", "levels of the glass in the DFT code, once with HSE06 and twice with dielectric-dependent PBE0, 6 runs (105 atoms): 356 to 573 s each on 16 vCPUs (AMD EPYC, Intel Xeon).", "melt and quench of the insulator on the channel with PET-MAD, 10 runs (288 atoms): 1,500 to 2,247 s each on 16 vCPUs (AMD EPYC).", "r²SCAN relaxation of the stack in the DFT code, 10 runs (378 atoms): 423 to 1,807 s each on 16 vCPUs (AMD EPYC, Intel Xeon)."]}